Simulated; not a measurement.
{"material": "ZrSSe (Se–Zr–S from the bottom) on ZrS₂, antiparallel", "series": ["One layer on ZrS₂, antiparallel, on a common lattice: the upper layer changes", "ZrSSe (Se–Zr–S from the bottom) on one layer, antiparallel, on a common lattice: the lower layer changes"], "method": "Plane-wave PAW DFT in VASP, with static nuclei and a dipole correction, for a free-standing stack. It's relaxed in r²SCAN+rVV10 at 380 eV and 12×12 k-points, and again in each of rev-vdW-DF2, optB86b-vdW and LDA, on that method's own lattice. The layers are strained to one lattice, at which their tensions cancel, so there is no moiré. HSE06-D3(BJ) gives single points on the r²SCAN+rVV10 structures, at 350 eV and 9×9 k-points. Levels are generalised Kohn–Sham ones, on the mesh and the lines of symmetry, or for HSE06 on its mesh and at the main method's edges and valleys. Spin–orbit coupling is left out unless it's named, and starts with spin were tried in r²SCAN+rVV10. Each layer's type of structure is assumed, and it may never have been made in that form. The whole upper layer is shifted along the cell's long diagonal, and at each shift only its mean place in the plane is held. Each stacking keeps its symmetry, which in the hollows is threefold. Barriers and stresses are read from a Fourier series through those energies and slopes. Real bilayers switch by moving their walls, so the barrier gives no coercive field. The FFT grids are set by hand, so that compared runs share them, and VASP warns wherever one is under its accurate size.", "definitions": "In the eclipsed stacking the facing anions lie over each other, and the hollow ones are a third and two thirds of the cell's long diagonal from it. A stacking's letters are its planes' sites from the bottom, with capitals for the anions and a space between layers. Two layers are parallel if the sites run the same way from the first plane of each to its second. The binding energy is against the layers alone on the same lattice, per area of one interface, and a spacing is between the facing planes of atoms. The potential's step is the electrostatic potential in the vacuum above less that below, and so is positive where the dipole points up. An electron's vacuum level is that much higher below than above. The polarisation is the dipole per area, which is ε₀ times the step. The moved electrons are those that cross the middle of a gap as the layers are put together.", "known_errors": ["Against measurements, r²SCAN+rVV10's mean absolute error, as a share of their mean, is 16% for the steps of BN's and four dichalcogenides' parallel stacks of 2 to 6 layers (chiefly Wang et al., arXiv:2108.07659, and Cao et al., arXiv:2407.20303; 14 values, mostly too low; 18% in changes between like cases, with 13 of 16 the right way; mark met); 2.8% for a BN bilayer's steps up to 1.7 GPa (arXiv:2609.30491; 5 values, mostly too high; 13% in changes between like cases, with 10 of 10 the right way; mark met); 6% for the splittings at K between the layers of WSe₂ (2 values; 36% in changes between like cases, with 1 of 1 the right way; mark met); 7% for bilayers' shear modes (10 values, mostly too low; 29% in changes between like cases, with 4 of 4 the right way; mark met); 6% for their breathing modes (7 values, mostly too low; 48% in changes between like cases, with 5 of 5 the right way; mark met); 51% for a shear wall's width in WS₂ (Weston et al., arXiv:1911.12664, who don't define it; 1 value, too high; mark missed); 0.3% for hexagonal layers' lattice constants, against their bulk crystals' (11 values, mostly too high; 2.2% in changes between like cases, with 53 of 53 the right way; mark met); 1.6% for the distances between layers' middles, against their bulk crystals' (13 values, mostly too high; 3.4% in changes between like cases, with 67 of 67 the right way; mark met). The marks are our own, and were set beforehand.", "Barriers and binding energies weren't checked against measurements. In an early sample of these bilayers, the bridge's energy differs from the RPA's by 6% (40 cases, and 30% at worst) in r²SCAN+rVV10, and by 77% (40 cases, mostly above, and 124% at worst) in HSE06-D3(BJ). Neither the RPA nor HSE06-D3(BJ) has its own spacings, on which that energy depends steeply.", "The LDA has no long-range dispersion. Its binding energies in an early sample of bilayers differ from r²SCAN+rVV10's by 34% (144 cases, mostly below, and 50% at worst).", "In an early sample, Quantum ESPRESSO differs from VASP by 7% (47 cases, mostly below, and at worst −9.9 against +1.9 mV) in the step, and 11% (56 cases, mostly below, and 18% at worst) in the bridge's energy. Each such percentage is the sum of the differences' sizes over the sum of the values'. A later case can differ by more than the sample's worst.", "A Janus layer's own step differs between the codes through Quantum ESPRESSO's potentials, which were made for PBE. In one MoSSe layer its step is 11% under VASP's with PseudoDojo's and 5% over with SG15's, while harder potentials move VASP's by under 2%.", "Band edges and gaps weren't checked against measurements. These methods' gaps, HSE06's included, are usually under a free layer's quasiparticle gap."], "layers_from_the_bottom": [{"layer": "ZrS₂", "structure": "octahedral (T)", "r²SCAN+rVV10": {"own_lattice_constant_A": 3.677, "strain_percent": 0.74, "size_of_its_own_step_V": 0.0}}, {"layer": "ZrSSe (Se–Zr–S from the bottom)", "structure": "octahedral (T)", "r²SCAN+rVV10": {"own_lattice_constant_A": 3.733, "strain_percent": -0.78, "size_of_its_own_step_V": 0.057}}], "symmetry": "The two hollow stackings aren't related by symmetry, so they can differ in energy, and their dipoles needn't be opposite.", "lattice_constant_A": {"r²SCAN+rVV10": 3.704, "rev-vdW-DF2": 3.685, "optB86b-vdW": 3.68, "LDA": 3.631}, "binding_energy_in_the_lower_hollow_meV_per_A2": {"r²SCAN+rVV10": 16.29, "LDA": 11.83}, "stackings": {"first hollow": {"sites": "AbC AcB", "spacing_A": {"r²SCAN+rVV10": 3.118, "rev-vdW-DF2": 3.033, "optB86b-vdW": 3.04, "LDA": 2.891}, "potential's_step_mV": {"r²SCAN+rVV10": 98.0, "rev-vdW-DF2": 86.7, "optB86b-vdW": 80.2, "LDA": 140.2, "HSE06-D3(BJ)": 76.4}, "upward_force_left_on_the_upper_layer_eV_per_A_per_cell": {"HSE06-D3(BJ)": -0.115}, "electrons_moved_up_1e12_per_cm2": {"r²SCAN+rVV10": [-1.36]}, "shear_mode_of_rigid_layers_per_cm": {"r²SCAN+rVV10": 16.0, "rev-vdW-DF2": 16.2, "optB86b-vdW": 16.2, "LDA": 16.3}, "breathing_mode_of_rigid_layers_per_cm": {"r²SCAN+rVV10": 36.6, "rev-vdW-DF2": 38.0, "optB86b-vdW": 37.6, "LDA": 40.9}, "gap_eV": {"r²SCAN+rVV10": 0.968, "rev-vdW-DF2": 0.554, "rev-vdW-DF2 with spin–orbit coupling": 0.436, "optB86b-vdW": 0.544, "LDA": 0.389, "HSE06": 1.366}, "valence_and_conduction_edges_against_the_vacuum_above_eV": {"r²SCAN+rVV10": [-6.144, -5.175], "rev-vdW-DF2": [-5.927, -5.373], "rev-vdW-DF2 with spin–orbit coupling": [-5.813, -5.377], "optB86b-vdW": [-5.888, -5.344], "LDA": [-5.825, -5.435], "HSE06": [-6.368, -5.002]}, "their_places": {"r²SCAN+rVV10": ["Γ, with 0% and 100% on the layers from the bottom", "M, with 0% and 100% on the layers from the bottom"], "rev-vdW-DF2 with spin–orbit coupling": ["Γ, with 0% and 100% on the layers from the bottom", "M, with 95% and 5% on the layers from the bottom"], "HSE06": ["Γ, with 0% and 100% on the layers from the bottom", "M, with 1% and 99% on the layers from the bottom"]}}, "second hollow": {"sites": "AbC BaC", "energy_over_the_first_hollow_meV_per_cell": {"r²SCAN+rVV10": 2.06, "optB86b-vdW": 3.11, "LDA": 4.35, "HSE06-D3(BJ)": 1.56}, "spacing_A": {"r²SCAN+rVV10": 3.121, "rev-vdW-DF2": 3.037, "optB86b-vdW": 3.044, "LDA": 2.892}, "potential's_step_mV": {"r²SCAN+rVV10": 1.6, "rev-vdW-DF2": -48.2, "optB86b-vdW": -52.7, "LDA": -48.0, "HSE06-D3(BJ)": -1.6}, "upward_force_left_on_the_upper_layer_eV_per_A_per_cell": {"HSE06-D3(BJ)": -0.117}, "electrons_moved_up_1e12_per_cm2": {"r²SCAN+rVV10": [0.89]}, "shear_mode_of_rigid_layers_per_cm": {"r²SCAN+rVV10": 15.5, "rev-vdW-DF2": 15.6, "optB86b-vdW": 15.5, "LDA": 15.6}, "breathing_mode_of_rigid_layers_per_cm": {"r²SCAN+rVV10": 35.9, "rev-vdW-DF2": 36.9, "optB86b-vdW": 36.6, "LDA": 39.2}, "gap_eV": {"r²SCAN+rVV10": 0.909, "rev-vdW-DF2": 0.442, "optB86b-vdW": 0.433, "LDA": 0.28, "HSE06": 1.321}, "valence_and_conduction_edges_against_the_vacuum_above_eV": {"r²SCAN+rVV10": [-6.16, -5.251], "rev-vdW-DF2": [-5.949, -5.507], "optB86b-vdW": [-5.909, -5.476], "LDA": [-5.858, -5.578], "HSE06": [-6.383, -5.061]}, "their_places": {"r²SCAN+rVV10": ["Γ, with 0% and 100% on the layers from the bottom", "M, with 96% and 4% on the layers from the bottom"], "rev-vdW-DF2 with spin–orbit coupling": ["Γ, with 0% and 100% on the layers from the bottom", "M, with 98% and 2% on the layers from the bottom"], "HSE06": ["Γ, with 0% and 100% on the layers from the bottom", "M, with 89% and 11% on the layers from the bottom"]}}, "bridge": {"sites": "midway between the hollows", "energy_over_the_first_hollow_meV_per_cell": {"r²SCAN+rVV10": 13.29, "LDA": 13.71, "HSE06-D3(BJ)": 20.79}, "spacing_A": {"r²SCAN+rVV10": 3.204, "LDA": 2.974}, "potential's_step_mV": {"r²SCAN+rVV10": 54.9, "LDA": 67.1, "HSE06-D3(BJ)": 39.3}, "upward_force_left_on_the_upper_layer_eV_per_A_per_cell": {"HSE06-D3(BJ)": -0.112}}, "eclipsed": {"sites": "AbC CbA", "energy_over_the_first_hollow_meV_per_cell": {"r²SCAN+rVV10": 65.6, "optB86b-vdW": 65.68, "LDA": 56.09, "HSE06-D3(BJ)": 105.91}, "spacing_A": {"r²SCAN+rVV10": 3.635, "rev-vdW-DF2": 3.521, "optB86b-vdW": 3.523, "LDA": 3.384}, "potential's_step_mV": {"r²SCAN+rVV10": 83.8, "rev-vdW-DF2": 87.5, "optB86b-vdW": 80.6, "LDA": 144.0, "HSE06-D3(BJ)": 58.6}, "upward_force_left_on_the_upper_layer_eV_per_A_per_cell": {"HSE06-D3(BJ)": -0.099}}}, "sliding_between_the_hollows": {"change_in_the_step_from_the_first_to_the_second_mV": {"r²SCAN+rVV10": -96.4, "rev-vdW-DF2": -134.9, "optB86b-vdW": -133.0, "LDA": -188.2, "HSE06-D3(BJ)": -78.0}, "half_the_change_in_polarisation_pC_per_m": {"r²SCAN+rVV10": 0.427, "rev-vdW-DF2": 0.597, "optB86b-vdW": 0.589, "LDA": 0.833, "HSE06-D3(BJ)": 0.345}, "methods_agree_on_that_change's_sign": "yes", "methods_agree_on_the_lower_hollow": "yes", "barrier_from_the_lower_hollow_meV_per_cell": {"r²SCAN+rVV10": 13.31, "LDA": 13.86}, "barrier_from_the_lower_hollow_meV_per_A2": {"r²SCAN+rVV10": 1.121, "LDA": 1.214}, "barrier_from_the_higher_hollow_meV_per_cell": {"r²SCAN+rVV10": 11.26, "LDA": 9.51}, "largest_shear_stress_out_of_the_lower_hollow_MPa": {"r²SCAN+rVV10": 255.0, "optB86b-vdW": 267.0, "LDA": 271.0}}, "r²SCAN+rVV10_along_the_long_diagonal": {"shift_from_the_eclipsed_stacking_A": [0.0, 1.069, 2.139, 2.673, 3.208, 3.742, 4.277, 5.346], "energy_meV_per_cell": [65.6, 39.52, 0.0, 7.22, 13.29, 8.67, 2.06, 40.04], "spacing_A": [3.635, 3.406, 3.118, 3.168, 3.204, 3.172, 3.121, 3.409], "potential's_step_mV": [83.8, 84.4, 98.0, 86.5, 54.9, 20.2, 1.6, 61.6]}, "r²SCAN+rVV10_structure_in_the_first_hollow": {"cell_A": [[3.2078, -1.852, 0.0], [3.2078, 1.852, 0.0], [0.0, 0.0, 24.0]], "fractional_positions": {"S": "0.0000 0.0000 0.3122; 0.6667 0.6667 0.4314; 0.3333 0.3333 0.6878", "Zr": "0.3333 0.3333 0.3718; 0.6667 0.6667 0.6294", "Se": "0.0000 0.0000 0.5613"}}, "run_times": ["r²SCAN+rVV10 relaxation in VASP, 15 runs (3 to 6 atoms): 49 to 432 s each on 8 vCPUs (AMD EPYC, Intel Xeon).", "r²SCAN+rVV10 relaxation in VASP, 6 runs (6 atoms): 242 to 1,948 s each on 16 vCPUs (AMD EPYC, Intel Xeon).", "r²SCAN+rVV10 single point and bands in VASP, 2 runs (6 atoms): 170 to 179 s each on 16 vCPUs (AMD EPYC).", "r²SCAN+rVV10 single points in VASP, 2 runs (6 atoms): 413 to 644 s each on 8 vCPUs (AMD EPYC).", "rev-vdW-DF2 relaxation in VASP, 18 runs (3 to 6 atoms): 29 to 535 s each on 8 vCPUs (AMD EPYC, Intel Xeon).", "rev-vdW-DF2 single point and bands in VASP, 2 runs (6 atoms): 130 to 162 s each on 8 vCPUs (AMD EPYC).", "rev-vdW-DF2 single point and bands with spin–orbit coupling in VASP, 2 runs (6 atoms): 283 to 305 s each on 16 vCPUs (AMD EPYC).", "rev-vdW-DF2 single points in VASP, 2 runs (6 atoms): 260 to 265 s each on 8 vCPUs (AMD EPYC).", "optB86b-vdW relaxation in VASP, 18 runs (3 to 6 atoms): 23 to 644 s each on 8 vCPUs (AMD EPYC, Intel Xeon).", "optB86b-vdW single point and bands in VASP, 2 runs (6 atoms): 89 to 117 s each on 8 vCPUs (AMD EPYC, Intel Xeon).", "optB86b-vdW single points in VASP, 2 runs (6 atoms): 325 to 342 s each on 8 vCPUs (AMD EPYC, Intel Xeon).", "LDA relaxation in VASP, 18 runs (3 to 6 atoms): 13 to 569 s each on 8 vCPUs (AMD EPYC, Intel Xeon).", "LDA single point and bands in VASP, 2 runs (6 atoms): 95 to 144 s each on 8 vCPUs (AMD EPYC).", "LDA single points in VASP, 2 runs (6 atoms): 149 to 218 s each on 8 vCPUs (AMD EPYC).", "HSE06-D3(BJ) single point in VASP, 4 runs (6 atoms): 642 to 1,010 s each on 32 vCPUs (AMD EPYC, Intel Xeon).", "r²SCAN+rVV10 single points with spin in VASP, 2 runs (6 atoms): 411 to 656 s each on 8 vCPUs (AMD EPYC).", "r²SCAN+rVV10 single points of the layers, together and alone, in VASP, 2 runs (6 atoms): 133 to 167 s each on 8 vCPUs (AMD EPYC, Intel Xeon)."]}